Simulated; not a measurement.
{"formula": "ZnAl2SeS3", "space_group": "P1", "property": "spin–orbit splittings at the band edges", "method": {"name": "r²SCAN with spin–orbit coupling", "program": "dft", "known_error": "In our tests on 11 semiconductors with no atom heavier than tellurium, r²SCAN's split-off energies were typically 5% under the measured ones (in Carrier and Wei, arXiv:cond-mat/0403409), while its gaps are usually too narrow, and its spin splittings have had only one test against measurement (Sakano et al., arXiv:1205.3005)."}, "notes": ["The bands, and so the gap, were made self-consistent with spin–orbit coupling, with no atom moved.", "Coordinates of k are in the reciprocal axes of the conventional cell.", "The remaining notes are on the crystal's structure and ground state.", "The gap in r²SCAN is typically 20 to 30% too narrow, by our tests."], "structure": {"cell": {"a": 5.372, "b": 5.39, "c": 6.426, "alpha": 113.88, "beta": 114.01, "gamma": 90.69}, "sites": [["Zn", "1a", 0, 0, 0], ["Al", "1a", 0.5086, 0.491, 0.0001], ["Al", "1a", 0.7641, 0.2562, 0.5094], ["Se", "1a", 0.3849, 0.8654, 0.2738], ["S", "1a", 0.1333, 0.1308, 0.7469], ["S", "1a", 0.6261, 0.6108, 0.747], ["S", "1a", 0.875, 0.3784, 0.2555]], "relaxed_in": "r²SCAN", "starting_structure": "a calculated one from the Open Quantum Materials Database"}, "values": {"r²SCAN_gap_without_the_coupling_eV": 3.34, "r²SCAN_gap_with_the_coupling_eV": 3.34, "valence_top_at": "zone-boundary point k = (0.5, −0.5, 0)", "conduction_bottom_at": "Γ", "valence_spin_splitting_meV": 0, "valence_spin_splitting_coefficient_α_eV_Å": "under 0.05", "conduction_spin_splitting_meV": 0, "conduction_spin_splitting_coefficient_α_eV_Å": "under 0.05"}, "ground_state": {"method": "r²SCAN", "program": "dft", "energy_above_hull_meV_per_atom": 8, "magnetic_order": "none"}, "notes_on_the_results": {"notes": ["Without the coupling, neither edge is a threefold level that lies clear of the other bands, so no split-off energy is given.", "Spins at the valence edge: the band's two branches lie within 1 meV of each other. Near the zone-boundary point k = (0.5, −0.5, 0) they have no splitting that is linear in k, or one with a coefficient under 0.05 eV Å. The fit gives about 0.035, which is too small to be resolved here.", "Spins at the conduction edge: the band's two branches lie within 1 meV of each other. Near Γ they have no splitting that is linear in k, or one with a coefficient under 0.05 eV Å. The fit gives about 0.022, which is too small to be resolved here."]}, "run_times": {"this_property": ["r²SCAN+SOC single point with band energies (7 atoms, 72 k-points, with a search for the band edges over many further k-points): 24 s on 16 vCPUs (AMD EPYC)."]}}